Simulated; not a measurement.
{"property": "XPS core-level shifts at a defect", "host": "monoclinic HfO₂", "formula": "HfO2", "space_group": "P2_1/c", "defect": "Ba on a site of Hf next to a vacancy of O", "symbol": "Ba_Hf–v_O(-2)", "charge": -2, "series": ["Core-level shifts of Ba in monoclinic HfO₂", "Core-level shifts of the host's atoms around a guest on a site of Hf next to a vacancy of O in monoclinic HfO₂"], "method": "Every value is calculated by DFT, and not measured, in the plane-wave PAW program VASP 6.6.1. The cell has 144 sites, on a lattice from r²SCAN in our DFT code, with one mean-value k-point, a cutoff of 410 eV and the PAW files Ba_sv, Hf_sv_GW and O. The start is the lowest state of this charge in an earlier search of many sites, shapes and spins, in r²SCAN and HSE06. Its relaxation is in the meta-GGA r²SCAN, as a closed shell. That state's bonds, charges and core levels are used to choose at most three atoms, within 5.5 Å of the defect. On that structure, r²SCAN, the screened hybrid HSE06 and the GGA PBEsol give each one's binding energy as the difference of two total energies (ΔSCF), without and with a whole core hole. Its electron leaves the cell, the valence electrons relax, and the atoms and the other core electrons are held. The hole has no spin, and there is no spin–orbit coupling. Such an energy holds a constant of the PAW file, so only its shift is given, from a reference in the same supercell. Our own code aligns each cell with the perfect one by its far atoms' core levels, and takes out the potential of a charged defect's images, as Kumagai and Oba's point charges (Phys. Rev. B 89, 195205) in the crystal's calculated static permittivity. Bader charges are from critic2, with the smooth valence density summed in the whole density's basins, so they can differ from all-electron ones. The warm-ups start from neutral atoms' density, which in a charged cell draws a harmless warning from VASP's mixer (BRMIX).", "definitions": "A positive shift is to a higher binding energy. It's that between two peaks of one sample, with one Fermi level, in the limit of few defects. A defect that moves the Fermi level also moves all the peaks together, which isn't counted. A charged defect's own potential is counted, with no screening by free carriers or by a nearby defect of the other sign. The initial-state part is from the Kohn–Sham core level in the ground state, and the screening part is the rest, which is negative where the electrons screen the hole better than at the reference. The final state is the one that an SCF with a closed shell reached, and there are no satellites, widths or intensities. Few atoms lie beside a dilute defect, so a shift doesn't show that its peak could be seen. A small v is a vacancy.", "lab_check": "This method missed its lab check, whose mark was a mean miss of 25%. On 36 shifts of a host's atom with one or two known bonds changed, r²SCAN's mean miss was 0.63 eV, or 56% of the measured shifts' mean size (59% in HSE06 and 52% in PBEsol). Of the 34 that were measured at 0.3 eV or more, it gave 33 the right sign and 1 almost no shift, but it gave the smaller shift of Si–H in silicon the wrong sign. All are lines of O, C, Si, Ge or As, so no metal's line was checked, and none was measured at a lone defect in a bulk crystal. They are of the same bond at a surface, at an interface or in a film, where its strain, screening and charge differ. Our shift was too large in 13 of the 14 where our defect was charged (mostly O–H), and too small in 15 of the 22 where it was neutral. On 6 shifts between two forms of a guest, mostly in heavily doped or implanted samples, r²SCAN's mean miss was 2.55 eV (89%), with every sign right. Most of that miss is from two shifts in SiO₂ between forms of opposite charge, which it made about 2.5 times too large.", "known_error": "In our tests in r²SCAN, a cell about twice as large moved 35 shifts at 16 charged defects by a mean 0.02 eV (1.5% of their mean size) and at most 0.08, and 12 shifts at 6 neutral ones by a mean 0.04 eV (6%) and at most 0.15, at a deep defect in silicon. A cutoff of 600 eV with harder PAW files for the light elements moved 20 shifts by a mean 0.01 eV (0.7%). Like atoms' core levels in the perfect cells differ by up to 0.04 eV, and mostly by under 0.01, so a shift of under 0.1 eV means little. Searching 61 defects again, with three times the random moves, found a lower state at 7 of their 183 stable charges (4%).", "notes": ["Any electrons in the empty site are counted in its neighbours' Bader charges, and can be shared out unevenly among like atoms, so only their sum is reliable.", "In our tests on a few gas molecules, this PAW file for Hf, with its frozen core, made Hf 4f shifts from the HfO₂ molecule's line about 0.3 eV (19%) larger than all-electron ΔSCF's in PySCF."], "lines": [{"line": "Ba 3d", "atom": "Ba1", "which": "the defect's own Ba", "neighbours_in_r²SCAN": "8 O at 2.39 to 3.37 Å", "Bader_charge_in_r²SCAN_e": 1.44, "against": "the line of Ba_Hf(-2) in the same crystal", "shift_eV": {"r²SCAN": 0.04, "HSE06": 0.01, "PBEsol": 0.06}, "agreement_between_methods": "The three methods agree that it's within 0.1 eV of zero. They span 0.05 eV.", "parts_in_r²SCAN_eV": {"initial_state": 0.38, "screening": -0.34}, "alignment_and_images_included_in_r²SCAN_eV": -0.03, "reference_sites_in_r²SCAN": [{"neighbours": "7 O at 2.36 to 2.61 Å", "Bader_charge_e": 1.56}]}, {"line": "O 1s", "atom": "O4", "which": "the O whose bonds the defect changes most, or one of several such, which is on or near a site of its own, 2.4 Å from the nearest part of the defect", "neighbours_in_r²SCAN": "2 Hf at 1.94 to 2.04 Å and 1 Ba at 2.39 Å", "Bader_charge_in_r²SCAN_e": -1.28, "against": "the line of O on the same kind of site in the perfect crystal", "shift_eV": {"r²SCAN": -1.11, "HSE06": -1.15, "PBEsol": -1.05}, "shift_from_the_mean_line_of_all_its_sites_eV": {"r²SCAN": -1.36, "HSE06": -1.41, "PBEsol": -1.29}, "agreement_between_methods": "The three methods agree on the sign. They span 0.10 eV, or 9% of their mean size.", "parts_in_r²SCAN_eV": {"initial_state": -1.08, "screening": -0.03}, "alignment_and_images_included_in_r²SCAN_eV": -0.4, "reference_sites_in_r²SCAN": [{"share": 0.5, "neighbours": "4 Hf at 2.14 to 2.25 Å", "Bader_charge_e": -1.35, "shift_from_the_mean_eV": 0.24}, {"is_this_atom's": true, "share": 0.5, "neighbours": "3 Hf at 2.04 to 2.14 Å", "Bader_charge_e": -1.29, "shift_from_the_mean_eV": -0.24}]}, {"line": "Hf 4f", "atom": "Hf2", "which": "the Hf whose bonds the defect changes most, or one of several such, which is on or near a site of its own, 2.0 Å from the nearest part of the defect", "neighbours_in_r²SCAN": "6 O at 2.10 to 2.32 Å", "Bader_charge_in_r²SCAN_e": 2.02, "against": "the line of Hf in the perfect crystal", "shift_eV": {"r²SCAN": -1.18, "HSE06": -1.24, "PBEsol": -0.95}, "agreement_between_methods": "The three methods agree on the sign. They span 0.29 eV, or 26% of their mean size.", "parts_in_r²SCAN_eV": {"initial_state": -0.61, "screening": -0.57}, "alignment_and_images_included_in_r²SCAN_eV": -0.4, "reference_sites_in_r²SCAN": [{"neighbours": "7 O at 2.04 to 2.25 Å", "Bader_charge_e": 2.65}]}], "structure_in_r²SCAN": {"shape": "One Ba lies 0.48 Å from a 7-fold site of Hf, with 8 O at 2.39 to 3.37 Å. A 3-fold site of O is empty, 1.63 Å from the Ba. The empty site of O is of kind 2 of 2, which has 3 Hf at 2.04 to 2.14 Å in the perfect crystal.", "largest_force_eV_per_Å": 0.03, "triplet_above_the_closed_shell_at_this_structure_and_k_point_eV": 0.44, "nearest_and_most_shifted_atoms": {"columns": "atom, x, y and z (Å from the defect's middle), Bader charge (e), and initial-state shift (eV; Ba 3d, Hf 4f and O 1s) from its own site in the perfect crystal, or for one of the defect's own atoms from its reference", "rows": ["Ba1 -0.686 0.389 -0.206 +1.44 +0.38", "Hf2 1.922 -1.877 -0.412 +2.02 -0.61", "Hf3 1.489 0.228 2.174 +2.20 -0.88", "O4 0.119 2.562 -0.794 -1.28 -1.08", "O5 -1.936 -1.009 -1.723 -1.33 -0.80", "O6 -0.193 1.329 2.104 -1.29 -0.97", "O7 -2.306 -1.044 1.187 -1.33 -0.70", "O8 1.029 -1.143 -2.247 -1.33 -0.12", "O9 3.111 -0.905 1.168 -1.38 -0.30", "O10 0.086 -2.853 -0.680 -1.33 -0.22", "O11 -2.260 1.819 -1.860 -1.34 -0.86", "O12 0.270 -1.306 2.760 -1.32 -0.19", "O13 -2.701 1.859 1.013 -1.34 -0.88", "O14 2.517 1.852 0.929 -1.38 -0.31", "O15 3.435 -0.798 -1.479 -1.37 -0.22", "O16 0.558 1.339 -3.355 -1.31 -0.28", "O17 -4.192 -1.166 -2.388 -1.29 -0.66"]}, "references": {"Ba_Hf(-2)": "One Ba lies on a 7-fold site of Hf, with 7 O at 2.36 to 2.61 Å."}, "primitive_cell_Å": ["5.1136 0.0000 -0.0068", "0.0000 5.1816 0.0000", "-0.8647 0.0000 5.2237"], "supercell_matrix": [[-1, 2, -1], [1, 2, 1], [2, -1, -1]], "nearest_image_Å": 12.4}, "run_times": ["r²SCAN relaxation in VASP, with core levels and a triplet's single point, 2 runs (143 to 144 atoms): 1,312 to 2,510 s each on 16 vCPUs (AMD EPYC, Intel Xeon).", "r²SCAN relaxation of the perfect cell in VASP, with core levels and Bader charges (144 atoms): 341 s on 16 vCPUs (AMD EPYC).", "r²SCAN single point in VASP, and its Bader charges in critic2, 3 runs (143 to 144 atoms): 183 to 318 s each on 16 vCPUs (AMD EPYC).", "r²SCAN single points without a core hole and with each, in VASP, from a semilocal warm-up, 4 runs (143 to 144 atoms): 470 to 891 s each on 16 vCPUs (AMD EPYC, Intel Xeon).", "HSE06 single point without a core hole, in VASP, from a semilocal warm-up, 3 runs (143 to 144 atoms): 1,096 to 2,095 s each on 16 vCPUs (AMD EPYC, Intel Xeon).", "HSE06 single point with a core hole, in VASP, from a semilocal warm-up, 7 runs (143 to 144 atoms): 1,254 to 2,184 s each on 16 vCPUs (AMD EPYC, Intel Xeon).", "PBEsol single points without a core hole and with each, in VASP, from a semilocal warm-up, 4 runs (143 to 144 atoms): 282 to 796 s each on 16 vCPUs (AMD EPYC, Intel Xeon).", "PBEsol single point without a core hole, in VASP, from a semilocal warm-up (144 atoms): 222 s on 16 vCPUs (AMD EPYC)."]}